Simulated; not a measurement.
{"formula": "CdZn3Se4", "space_group": "P-4m2", "property": "point defect", "of": {"defect": "In on Cd's site"}, "method": {"name": "HSE06 supercell at one k-point, with the atoms held where r²SCAN+rVV10 left them after a search in PBEsol, and corrected for its size", "program": "VASP 6.6.1, with our DFT code for the band gap and the permittivities, and pydefect 0.10.1 for the correction", "known_error": "Twenty donors' levels were 0.13 eV from measured ones on average, but the eight deeper than 0.1 eV were 0.3 off and the worst 1.2."}, "notes": ["Charges from +1 to −1 were calculated, in a supercell of 64 atoms whose images lie 11.5 Å apart. There, at one mean-value k-point, away from Γ, VASP relaxed eleven defect structures with PBEsol, and then, with r²SCAN+rVV10, the best at each charge that the defect held. A relaxation stops, often at its first step in the second functional, once it is predicted to gain under 4 meV more in the first or 8 meV in the second, and that gain is counted. One that runs out of steps may have up to 50 meV left. The size correction (after Kumagai and Oba) uses a static permittivity of 9.5 to 9.6 by axis.", "Only the nearest neighbours are listed, so longer bonds may be left out.", "A shallow level's depth isn't the hybrid's own, since the model takes its mass and permittivity from the study in r²SCAN.", "The remaining notes are on the crystal's structure and ground state.", "The gap in r²SCAN+rVV10 is typically 20 to 30% too narrow, by our tests."], "structure": {"cell": {"a": 4.051, "c": 11.604}, "sites": [["Cd", "1a", 0, 0, 0], ["Zn", "1d", 0, 0, 0.5], ["Zn", "2f", 0.5, 0.5, 0.2616], ["Se", "2g", 0, 0.5, 0.1432], ["Se", "2g", 0, 0.5, 0.6192]], "relaxed_in": "r²SCAN+rVV10", "starting_structure": "a calculated one from the Alexandria database"}, "values": {"host_band_gap_eV": 2.11, "stable_charges": [1, 0], "transition_levels": [{"charges": "+1/0", "above_valence_band_eV": 2.09, "below_conduction_band_eV": 0.02, "kind": "shallow donor"}]}, "ground_state": {"method": "r²SCAN+rVV10", "program": "our DFT code", "energy_above_hull_meV_per_atom": 10, "magnetic_order": "none"}, "notes_on_the_results": {"notes": ["VASP then ran HSE06 on three of the defect's structures and on the perfect cell, with the atoms held. Those are the states that were stable in r²SCAN or might become so, and the hybrid hasn't tested any other charge. The valence-band top is the perfect cell's highest level, moved by r²SCAN's step from its k-point to the true top, and the gap of 2.1 eV is HSE06's by our DFT code.", "As the Fermi level rises through the gap, the defect's charge goes from +1 to 0. (+1/0) is shallow: no deeper state of its electron was found, and a hydrogen-like model with a calculated band mass of 0.13 free-electron masses binds it by roughly 0.019 eV. No negative state was found to be stable in the gap (though the crossing (+1/−1) lies only 0.35 eV inside the conduction band).", "Counting from the valence-band top, the study from r²SCAN+rVV10's energies, in the same gap, has (+1/0) shallow, about 0.019 eV from the conduction-band bottom by a hydrogen-like model.", "At a charge of +1, it has 4 Se at 2.57 Å, where Cd had 4 Se at 2.62 Å."]}, "run_times": {"this_property": ["Our DFT code, r²SCAN single point, 2 runs (8 atoms): 9 s (50 k-points) and 14 s (196 k-points) on 4 vCPUs (AMD EPYC).", "Our DFT code, r²SCAN single point with band energies, 3 runs (8 atoms): from 7 s (50 k-points, bands at 3 k-points) to 16 s (50 k-points, bands at 58 k-points) on 4 vCPUs (AMD EPYC), summing to 33 s.", "Our DFT code, HSE06 single point (8 atoms, 50 k-points): 25 s on 16 vCPUs (AMD EPYC).", "Our DFT code, r²SCAN DFPT Γ-point phonons, permittivity and Born charges with their ground state (8 atoms, 100 k-points, 324-point k-mesh for the density and further k-points of its own for the field's response): 54 s on 16 vCPUs (AMD EPYC).", "pydefect, finite-size charge corrections, 18 runs: 2 to 3 s each on 4 vCPUs, summing to 44 s.", "Its runs, timed or not, include those on the perfect crystal, and the semilocal search for the defect's structures."]}}